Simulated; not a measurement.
{"formula": "Ti4Zn3Ga", "space_group": "Pmmm", "property": "surface energy and work function", "of": {"face": "(1 0 0)", "terminations": ["4 Ti, with Zn3Ga at 1.95 Å beneath it as cut", "Zn3Ga, with 4 Ti at 1.95 Å beneath it as cut"]}, "method": {"name": "r²SCAN on a slab", "program": "dft", "known_error": "In our r²SCAN tests on four faces of Fe and Ni, work functions were 0.25 to 1.0 eV too low, and Fe's mean surface energy matched measurement; other magnets' are untested."}, "notes": ["Those differ slightly, which adds to the error of any difference between the runs, and can by itself fail a check.", "The surface stress is rough: in our test on one face of a metal, it went from 0.8 to 1.9 N/m with the mesh and the thickness.", "The moments are sizes, for each element's outermost atoms, however deep those lie. Each is within a sphere whose radius is about 0.4 of its atom's shortest bond, so a change in that bond at the face changes the value by that alone.", "The cut breaks 37.9 Ti–Zn (2.77 to 2.80 Å) and 12.6 Ti–Ga (2.79 Å) bonds per nm², for the two new faces together.", "The slab's two sides differ, so its energy and stress are their means, and any pair of numbers is in the order of the terminations.", "The slab is bare and stoichiometric. A learned potential (PET-OMat) chose its cut and starting positions, from which r²SCAN relaxed it, with its middle held. A reconstruction may have been missed, and no other thickness was tried.", "The remaining notes are on the crystal's structure and ground state.", "r²SCAN can give a metal moments that are too large, or that the real one lacks, and can choose the wrong order."], "caution": "Some of these results are doubtful; see the notes after them.", "structure": {"cell": {"a": 3.901, "b": 3.979, "c": 7.958}, "sites": [["Ti", "1a", 0, 0, 0], ["Ti", "1c", 0, 0, 0.5], ["Ti", "2r", 0, 0.5, 0.2497], ["Zn", "1f", 0.5, 0.5, 0], ["Zn", "2s", 0.5, 0, 0.2473], ["Ga", "1h", 0.5, 0.5, 0.5]], "relaxed_in": "r²SCAN", "starting_structure": "a calculated one from the Alexandria database", "slab": {"atoms": 32, "thickness_A": 15.6, "surface_cell": {"a": 3.98, "b": 7.96, "gamma": 90.0}}}, "values": {"mean_surface_energy_J_per_m2": 2.08, "work_function_eV": [4.0, 3.83], "mean_tensile_surface_stress_averaged_over_directions_N_per_m": 0.6, "outer_atoms_move_out_from_slab_middle_A": [{"Ti": -0.06}, {"Zn": -0.1, "Ga": -0.14}], "moment_within_spheres_of_topmost_atoms_μB": [{"Ti": 1.15}, {"Ti": {"least": 0.42, "greatest": 0.76}}], "their_moment_within_spheres_in_the_crystal_μB": [{"Ti": 0.79}, {"Ti": 0.79}]}, "ground_state": {"method": "r²SCAN", "program": "dft", "energy_above_hull_meV_per_atom": 8, "magnetic_order": "antiferromagnetic"}, "notes_on_the_results": {"notes": ["The slab was started in the crystal's magnetic order, and no other was tried, but the spins of some Ti atoms near a face turned over.", "The final run, on a finer mesh than the relaxation's, leaves forces of up to 0.13 eV/Å, so the moves are rough."]}, "run_times": {"this_property": ["The learned potential PET-OMat, first guess at the structure, which DFT may not use (16 atoms): 10 s on 4 vCPUs (AMD EPYC).", "The learned potential PET-OMat, screening and relaxations of candidate slabs, 3 runs (at most 96 atoms): from 25 s (1 face) to 56 s (12 faces) on 16 vCPUs (Intel Xeon), summing to 1.8 min.", "r²SCAN relaxation in a fixed cell, 2 runs (spin-polarised, cell with vacuum, 4 steps): 58 s (48 atoms, 25 k-points) and 90 s (32 atoms, 50 k-points) on 16 vCPUs.", "r²SCAN single point, 3 runs (spin-polarised): from 69 s (16 atoms, 833 k-points) to 5.8 min (32 atoms, 98 k-points, cell with vacuum) on 4 vCPUs, summing to 8.3 min.", "r²SCAN single point (48 atoms, 49 k-points, spin-polarised, cell with vacuum): 8 s on one H100 GPU.", "r²SCAN single point, 2 runs (spin-polarised): 36 s (16 atoms, 882 k-points) and 2.6 min (32 atoms, 98 k-points, cell with vacuum) on 16 vCPUs.", "r²SCAN relaxation in a fixed cell (32 atoms, 50 k-points, spin-polarised, cell with vacuum, 4 steps): 8.8 min on 16 vCPUs (AMD EPYC).", "Together these used 4.9 vCPU-hours and 8 s of an H100.", "These runs were for 3 cuts of its faces together."]}}